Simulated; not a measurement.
{"formula": "Ba2Pt", "space_group": "P-3m1", "property": "optical response and colour of a metal", "method": {"name": "r²SCAN+rVV10", "program": "dft", "known_error": "In our tests on 21 metals, its reflectance near 633 nm missed the measured one by 4 percentage points in the median, but by 19 to 28 in copper, TiN and AuAl₂, and in an earlier test by 38 in VN."}, "notes": ["The spectrum is that of independent particles, without local fields or spin–orbit coupling. The free electrons' damping isn't calculated, but taken as 0.1 eV. The transitions between bands are smeared by 0.1 eV, and their lifetimes, which would smooth peaks and dips, are left out.", "A reflectance is a flat surface's at normal incidence, and the colour is that of its mirror reflection in daylight. They and ε are means over polarisations. The film is free-standing and has that mean ε, and the sunlight is AM1.5G. The sphere is far smaller than the wavelength, and a value for a range is a mean over photon energy. The dip is the lowest clear local minimum from 390 to 750 nm, and its place is only rough.", "Local fields would change ε most for light polarised perpendicular to its layers.", "The lowest plasmon is taken as the first energy at which ε₁ rises through zero with an ε₂ under 2, or under 5 if that zero is sharp. The strongest peak of energy loss can lie far higher."], "values": {"unscreened_plasma_energy_of_free_electrons_eV": 2.63, "least_unscreened_plasma_energy_over_polarisations_eV": 2.5, "polarisation_of_plasmon_and_onset": "none, as they are those of the mean ε", "lowest_plasmon_eV": 5.94, "interband_onset_eV": null, "reflectance_percent": {"450 nm": 22, "550 nm": 35, "633 nm": 45, "650 nm": 46}, "permittivity_at_633_nm": {"ε1": -2.4, "ε2": 7.5}, "dip_in_reflectance": {"wavelength_nm": 420, "reflectance_percent": 16}, "interband_ε2": {"0.5 eV": 29, "0.75 eV": 21, "1 eV": 15, "1.25 eV": 15, "1.5 eV": 11, "2 eV": 6.9, "3 eV": 3.1, "5 eV": 3.9}, "plasmonic_quality_−ε1/ε2_at_633_nm": 0.32, "colour_CIELAB": {"L*": 67, "a*": 1, "b*": 19, "C*": 20}, "sunlight_absorbed_by_an_opaque_piece_percent": 56, "daylight_through_a_10_nm_film_percent": 56, "width_of_hyperbolic_range_eV": 0.0, "absorption_of_a_small_sphere_in_water_um2_per_um3": {"400 to 700 nm": 31, "700 to 1350 nm": 11}, "mean_interband_ε2_from_800_to_2500_nm": 17}, "structure": {"cell": {"a": 4.537, "c": 7.51}, "sites": [["Ba", "2d", "1/3", "2/3", 0.2238], ["Pt", "1a", 0, 0, 0]], "relaxed_in": "r²SCAN+rVV10", "starting_structure": "a calculated one from the Alexandria database"}, "ground_state": {"method": "r²SCAN+rVV10", "program": "dft", "energy_above_hull_meV_per_atom": 0, "magnetic_order": "none"}, "notes_on_the_results": {"notes": ["The free electrons' plasma energy is 2.63 eV (2.7 across c and 2.5 along c). The mean ε₁ first rises through zero at 2.67 eV, but with an ε₂ of 3.6 that is too damped to count as a plasmon. With such a loss a zero counts only if its width is under a fifth of its energy, and this one's width is 1.12 eV. The lowest zero that is sharp, or has little loss, is the plasmon at 5.94 eV. By axis, the lowest plasmons are: 5.96 eV (a zero at 1.03 eV is too damped) across c and 5.91 eV (a zero at 2.39 eV is too damped) along c.", "Up to 8 eV, the mean ε₂ of the transitions between bands has local peaks of 9.4 at 4.1 eV and 2.7 at 6.8 eV. It is already over 1 at 0.3 eV, the lowest energy that is looked at, so no onset is given. A clear window, in which it stays under 1 just above the plasmon, is looked for only where the plasmon lies under 5 eV.", "At 633 nm, depending on the polarisation, it reflects 47% across c and 42% along c, a contrast of 5 points.", "Between 0.5 and 5 eV, a small sphere of it in water absorbs with its most prominent peak at 2.63 eV, where its cross-section for each volume is 40 μm² per μm³ and ε is −0.88 + 4.5i for the polarisation that absorbs most. By 5 eV that cross-section has risen further, to 135. The sphere's plasmon needs ε₁ near −3.5 and a small ε₂.", "From 1.04 eV to 1.61 eV, ε₁ is negative for one polarisation and positive for another, and that is the widest of several such stretches. But to count as hyperbolic it has to be larger in size than ε₂ in both, and no such range is 0.05 eV wide. Within that stretch it comes nearest at 1.16 eV, where ε is 1.4 + 14i across c and −5.9 + 17i along c."]}, "run_times": {"this_property": ["r²SCAN+rVV10 single point with independent-particle optics (3 atoms, 450 k-points, 71 bands, k·p interpolation between the k-points): 31 s on 4 vCPUs (AMD EPYC)."]}}